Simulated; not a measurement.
{"formula": "Sc2MnFeSi2C", "space_group": "Cm", "property": "magnetic ground state among collinear orders", "method": {"name": "r²SCAN", "program": "dft", "known_error": "On metals of V to Ni other than oxides and halides in our tests, it told rightly whether a magnet has a net moment or is an antiferromagnet in 82 of 96, made strong magnets' net moments 14% too large on average, and gave moments to 13 of 22 that have no magnetic order. Its competing phases and elements may have used any of our builds. Put on one zero, their energies agreed within 0.13 meV per atom in nine of ten, but about one magnetic run in fifty ended in another state."}, "notes": ["The moments are spins alone, and a site's is that within a sphere whose radius is about 0.4 of its atom's shortest bond.", "A label such as Si1 counts that element's sites, in the structure's order.", "r²SCAN puts the magnetic metals Cr, Fe and Co too low in energy beside many of their compounds, so one that has been made can seem unstable, most of all where that element is among its competing phases.", "Plain r²SCAN's moments in the antiferromagnetic metals that we tested were about right where the measured ones are large, but 1 to 2 μB too high where those are about 2 μB or less. Plain r²SCAN also gives moments, small or large, to many metals that have no magnetic order."], "caution": "Some of these results are doubtful; see the notes after them.", "structure": {"cell": {"a": 10.338, "b": 3.587, "c": 6.615, "beta": 126.44}, "sites": [["Sc", "2a", 0, 0, 0], ["Sc", "2a", 0.1321, 0, 0.5691], ["Mn", "2a", 0.3628, 0, 0.1994], ["Fe", "2a", 0.7689, 0, 0.3704], ["Si", "2a", 0.4231, 0, 0.6117], ["Si", "2a", 0.7051, 0, 0.9545], ["C", "2a", 0.5659, 0, 0.2854]], "relaxed_in": "r²SCAN", "starting_structure": "a calculated one from the Open Quantum Materials Database"}, "values": {"magnetic_order": "antiferromagnetic", "kind_of_order_is_decided_in_this_method": true, "net_moment_μB_per_formula_unit": 0.0, "site_moments_μB": {"Mn": [1.83, -1.83], "Fe": [1.69, -1.69], "Si1": [0.05, -0.05], "Si2": [0.06, -0.06], "C": [0.04, -0.04]}, "list_of_orders": [{"order": "the ground state's order (spins opposed in none of the Fe–Mn pairs at 2.60 Å, all at 3.64 Å and 1/3 at 5.28 Å)", "energy_meV_per_magnetic_atom": -55}, {"order": "spins opposed in none of the Fe–Mn pairs at 2.60 Å, all at 3.64 Å and 2/3 at 5.28 Å", "energy_meV_per_magnetic_atom": -44}, {"order": "spins opposed in none of the Fe–Mn pairs at 2.60 Å, none at 3.64 Å and all at 5.28 Å", "energy_meV_per_magnetic_atom": -24}, {"order": "parallel spins (1.3 μB on Fe)", "energy_meV_per_magnetic_atom": 0}, {"order": "Fe opposed to Mn (spins opposed in all of the Fe–Mn pairs at 2.60 Å, all at 3.64 Å and all at 5.28 Å)", "energy_meV_per_magnetic_atom": 25}]}, "ground_state": {"method": "r²SCAN", "program": "dft", "energy_above_hull_meV_per_atom": 5}, "notes_on_the_results": {"notes": ["By their coarse meshes of k-points, the list's energies can be several meV off.", "Spins are parallel out to 3.59 Å, and opposed in all of the Fe–Mn pairs at 3.64 Å and in all at 5.11 Å. The spins form alternating (101) layers, 1.8 Å apart.", "This is the lowest state found from 26 collinear starts. The list's distances and energies, per Mn or Fe atom, are from rougher runs with fewer k-points, on one structure close to the final one. With the two compared states relaxed and with the full k-points, this state lies 38 meV per Mn or Fe atom below the state whose large Mn spins are parallel. The list leaves out further states, from +4.7 up."]}}